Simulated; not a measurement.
{"formula": "Li3RhH4", "space_group": "Cmcm", "property": "infrared spectrum", "method": {"name": "r²SCAN, from the harmonic vibrations at Γ and the Born charges", "program": "dft", "known_error": "In our tests of r²SCAN on 200 measured infrared and Raman lines of 41 crystals, half of the frequencies were within 1.6% and nine in ten within 7%, soft ones worst, but no intensity was compared with a measurement."}, "notes": ["By symmetry, the optical modes are 8Ag + 5B1g + 3B2g + 8B3g, seen in Raman spectra alone; 7B1u + 7B2u + 4B3u, seen in infrared spectra alone; and 3Au, seen in neither.", "Only a few kinds of bond are examined in naming a mode's motion, so it may also stretch others.", "The lines are at their harmonic, transverse frequencies. Stability away from Γ wasn't calculated. Intensities are areas, averaged over directions and for a mole of the formula as it's written. A relative one has the largest as 100, and is null where symmetry forbids the line. Brackets give the direction of the field that is absorbed. Only the main shares of the kinetic energy are given."], "structure": {"cell": {"a": 3.743, "b": 8.901, "c": 8.793}, "sites": [["Li", "4c", 0, 0.0099, 0.25], ["Li", "8f", 0, 0.3373, 0.0699], ["Rh", "4c", 0, 0.7015, 0.25], ["H", "8f", 0, 0.1691, 0.6132], ["H", "8f", 0, 0.4362, 0.6232]], "relaxed_in": "r²SCAN", "starting_structure": "a calculated one from the Materials Project"}, "values": {"infrared_active_lines": 18, "strongest_line_cm-1": 1565, "its_intensity_km_per_mol": 1960, "total_intensity_km_per_mol": 6038, "highest_polar_longitudinal_frequency_cm-1": 1903, "lines": [{"frequency_cm-1": 74, "symmetry": "Ag", "relative_intensity": null, "raman_active": true, "kinetic_energy": "Rh 92%", "motion": "shifts RhH₄ groups"}, {"frequency_cm-1": 90, "symmetry": "B1g", "relative_intensity": null, "raman_active": true, "kinetic_energy": "Rh 90%", "motion": "shifts RhH₄ groups"}, {"frequency_cm-1": 135, "symmetry": "B3g", "relative_intensity": null, "raman_active": true, "kinetic_energy": "Rh 84%", "motion": "shifts RhH₄ groups"}, {"frequency_cm-1": 138, "symmetry": "B1u (∥ c)", "relative_intensity": 4, "raman_active": false, "kinetic_energy": "Li 95%"}, {"frequency_cm-1": 202, "symmetry": "Au", "relative_intensity": null, "raman_active": false, "kinetic_energy": "Li 74%, H 26%"}, {"frequency_cm-1": 205, "symmetry": "B2u (∥ b)", "relative_intensity": 17, "raman_active": false, "kinetic_energy": "Li 87%"}, {"frequency_cm-1": 230, "symmetry": "B3g", "relative_intensity": null, "raman_active": true, "kinetic_energy": "Li 84%"}, {"frequency_cm-1": 250, "symmetry": "B1u (∥ c)", "relative_intensity": 4, "raman_active": false, "kinetic_energy": "Li 92%"}, {"frequency_cm-1": 260, "symmetry": "B3g", "relative_intensity": null, "raman_active": true, "kinetic_energy": "Li 91%"}, {"frequency_cm-1": 270, "symmetry": "B3u (∥ a)", "relative_intensity": 21, "raman_active": false, "kinetic_energy": "Li 75%"}, {"frequency_cm-1": 277, "symmetry": "B1u (∥ c)", "relative_intensity": 18, "raman_active": false, "kinetic_energy": "Li 84%"}, {"frequency_cm-1": 288, "symmetry": "Ag", "relative_intensity": null, "raman_active": true, "kinetic_energy": "Li 99%"}, {"frequency_cm-1": 304, "symmetry": "B1g", "relative_intensity": null, "raman_active": true, "kinetic_energy": "Li 85%"}, {"frequency_cm-1": 313, "symmetry": "B3g", "relative_intensity": null, "raman_active": true, "kinetic_energy": "Li 99%"}, {"frequency_cm-1": 335, "symmetry": "Ag", "relative_intensity": null, "raman_active": true, "kinetic_energy": "Li 98%"}, {"frequency_cm-1": 336, "symmetry": "B2g", "relative_intensity": null, "raman_active": true, "kinetic_energy": "Li 76%, H 24%"}, {"frequency_cm-1": 350, "symmetry": "B3u (∥ a)", "relative_intensity": 3, "raman_active": false, "kinetic_energy": "Li 98%"}, {"frequency_cm-1": 369, "symmetry": "B1g", "relative_intensity": null, "raman_active": true, "kinetic_energy": "Li 92%"}, {"frequency_cm-1": 378, "symmetry": "B2u (∥ b)", "relative_intensity": 3, "raman_active": false, "kinetic_energy": "Li 97%"}, {"frequency_cm-1": 398, "symmetry": "Ag", "relative_intensity": null, "raman_active": true, "kinetic_energy": "Li 95%"}, {"frequency_cm-1": 408, "symmetry": "B2u (∥ b)", "relative_intensity": 7, "raman_active": false, "kinetic_energy": "Li 96%"}, {"frequency_cm-1": 471, "symmetry": "Au", "relative_intensity": null, "raman_active": false, "kinetic_energy": "H 80%, Li 20%"}, {"frequency_cm-1": 473, "symmetry": "B2g", "relative_intensity": null, "raman_active": true, "kinetic_energy": "H 81%, Li 19%"}, {"frequency_cm-1": 521, "symmetry": "B1g", "relative_intensity": null, "raman_active": true, "kinetic_energy": "H 84%", "motion": "turns RhH₄ groups"}, {"frequency_cm-1": 536, "symmetry": "B3u (∥ a)", "relative_intensity": 11, "raman_active": false, "kinetic_energy": "H 90%", "motion": "turns RhH₄ groups"}, {"frequency_cm-1": 549, "symmetry": "B1u (∥ c)", "relative_intensity": 0, "raman_active": false, "kinetic_energy": "H 90%", "motion": "turns RhH₄ groups"}, {"frequency_cm-1": 566, "symmetry": "B3g", "relative_intensity": null, "raman_active": true, "kinetic_energy": "H 88%", "motion": "turns RhH₄ groups"}, {"frequency_cm-1": 855, "symmetry": "B2u (∥ b)", "relative_intensity": 0, "raman_active": false, "kinetic_energy": "H 98%", "motion": "bends RhH₄ groups"}, {"frequency_cm-1": 867, "symmetry": "Ag", "relative_intensity": null, "raman_active": true, "kinetic_energy": "H 98%", "motion": "bends RhH₄ groups"}, {"frequency_cm-1": 916, "symmetry": "B1u (∥ c)", "relative_intensity": 0, "raman_active": false, "kinetic_energy": "H 98%", "motion": "bends RhH₄ groups"}, {"frequency_cm-1": 921, "symmetry": "B3g", "relative_intensity": null, "raman_active": true, "kinetic_energy": "H 98%", "motion": "bends RhH₄ groups"}, {"frequency_cm-1": 973, "symmetry": "Ag", "relative_intensity": null, "raman_active": true, "kinetic_energy": "H 98%", "motion": "bends RhH₄ groups"}, {"frequency_cm-1": 973, "symmetry": "B2u (∥ b)", "relative_intensity": 0, "raman_active": false, "kinetic_energy": "H 97%", "motion": "bends RhH₄ groups"}, {"frequency_cm-1": 981, "symmetry": "Au", "relative_intensity": null, "raman_active": false, "kinetic_energy": "H 94%", "motion": "bends RhH₄ groups"}, {"frequency_cm-1": 985, "symmetry": "B2g", "relative_intensity": null, "raman_active": true, "kinetic_energy": "H 95%", "motion": "bends RhH₄ groups"}, {"frequency_cm-1": 994, "symmetry": "B3u (∥ a)", "relative_intensity": 44, "raman_active": false, "kinetic_energy": "H 94%", "motion": "bends RhH₄ groups"}, {"frequency_cm-1": 1005, "symmetry": "B1g", "relative_intensity": null, "raman_active": true, "kinetic_energy": "H 95%", "motion": "bends RhH₄ groups"}, {"frequency_cm-1": 1565, "symmetry": "B2u (∥ b)", "relative_intensity": 100, "raman_active": false, "kinetic_energy": "H 98%", "motion": "stretches Rh–H antisymmetrically"}, {"frequency_cm-1": 1592, "symmetry": "Ag", "relative_intensity": null, "raman_active": true, "kinetic_energy": "H 98%", "motion": "stretches Rh–H antisymmetrically"}, {"frequency_cm-1": 1611, "symmetry": "B1u (∥ c)", "relative_intensity": 73, "raman_active": false, "kinetic_energy": "H 98%", "motion": "stretches Rh–H antisymmetrically"}, {"frequency_cm-1": 1679, "symmetry": "B3g", "relative_intensity": null, "raman_active": true, "kinetic_energy": "H 99%", "motion": "stretches Rh–H antisymmetrically"}, {"frequency_cm-1": 1886, "symmetry": "B1u (∥ c)", "relative_intensity": 0, "raman_active": false, "kinetic_energy": "H 100%", "motion": "stretches Rh–H antisymmetrically"}, {"frequency_cm-1": 1900, "symmetry": "B3g", "relative_intensity": null, "raman_active": true, "kinetic_energy": "H 100%", "motion": "stretches Rh–H antisymmetrically"}, {"frequency_cm-1": 1900, "symmetry": "B2u (∥ b)", "relative_intensity": 3, "raman_active": false, "kinetic_energy": "H 100%", "motion": "stretches Rh–H symmetrically"}, {"frequency_cm-1": 1909, "symmetry": "Ag", "relative_intensity": null, "raman_active": true, "kinetic_energy": "H 100%", "motion": "stretches Rh–H symmetrically"}]}, "ground_state": {"method": "r²SCAN", "program": "dft", "energy_above_hull_meV_per_atom": 0, "magnetic_order": "none"}, "notes_on_the_results": {"notes": ["The Born charges, as means over directions and each element's atoms, are 1.02 for Li, −1.07 for Rh and −0.50 for H. A line's dipole needn't follow from the mean Born charges, since their principal values run from 0.49 to 1.28 for Li and from −1.03 to 0.00 for H.", "The remaining notes are on the crystal's structure and ground state.", "At its size, the gap in r²SCAN is typically 20 to 40% too narrow, by our tests, and can be under half the real one."]}, "run_times": {"this_property": ["r²SCAN DFPT Γ-point phonons, permittivity and Born charges with their ground state (16 atoms, 320 k-points, 1,280-point k-mesh for the density and further k-points of its own for the field's response): 1.9 min on 16 vCPUs (Intel Xeon)."]}}